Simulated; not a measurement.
{"formula": "Ba5Co5O14", "space_group": "C2", "property": "orbital make-up of the electronic states", "method": {"name": "r²SCAN+U (U = 2.3 eV on Co), with Löwdin's projections of the states", "program": "our DFT code", "known_error": "In our tests on eleven compounds of Cr to Ni, VASP's U, which acts on other orbitals than our DFT code's, gave the d states 1 to 9 points more of the valence edge, in one made the lowest empty state another band's, and moved the d states' centre up by up to 0.4 eV and the anion's p down by up to 0.6 in the five where those were compared, while another choice of orbitals often changes a share by 10 to 60% of itself."}, "notes": ["Our DFT code projects the states on free atoms' orbitals, made orthogonal by Löwdin's method, and our own script averages over energy, so counts and shares are approximate.", "A shell's centre is the mean energy of the middle 80% of its filled states, over all its element's atoms, and its marks are the means around their 10% and 90% points. Its count includes its share of the bonds, so a formally empty shell has one too.", "What a shell has below the lowest energy that is counted, as in the 2s bands of N, O and F, is left out, so its count can be short.", "Energies are from the valence-band top, and states are counted down to −12 eV, or −17 for Ba 5p. A shell may have gaps between its marks, so its centre is a mean and needn't be a level. Weight in a distant band can pull a mark far out, and the centre too.", "The U lowers the filled states of the shell that it acts on and raises the empty ones, so these figures depend on its size.", "The shares of the highest filled and the lowest empty state are means over any states that are degenerate with them. Those within 0.3 eV can differ, since a flatter band nearby can outweigh that state.", "The rest of the states lies in shells that aren't named, such as most elements' outer s, or in no orbital, as between the atoms. Most metals' empty p shells aren't projected on, so their neighbours' counts and shares take in part of that weight.", "The empty d shell of Ba is projected on for the shares, and not for the counts.", "The d shell of Ba is wide enough to take in part of the neighbours' states, so its weight in the filled states can be too high.", "These states are calculated without spin–orbit coupling, which would split Ba 5p.", "The remaining notes are on the crystal's structure and ground state.", "In our tests on oxides, the gap in r²SCAN with a U missed measured ones by 0.5 eV on average, and was about as often too wide as too narrow.", "r²SCAN+U can choose the wrong magnetic order, or give one to a crystal that really has none.", "With a U, an order of the d orbitals can distort a crystal far more than it really does."], "caution": "The crystal's structure or ground state is in some doubt; see the notes after the results.", "values": {"filled_shells": {"Ba 5p": {"electrons_per_atom": 5.9, "centre_eV": -10.8, "lower_mark_eV": -11.2, "upper_mark_eV": -9.5}, "Co 3d": {"electrons_per_atom": 6.9, "centre_eV": -3.56, "lower_mark_eV": -6.7, "upper_mark_eV": -0.6}, "O 2p": {"electrons_per_atom": 5.1, "centre_eV": -2.44, "lower_mark_eV": -5.1, "upper_mark_eV": -0.6}}, "shares_within_0.3_eV_of_the_valence_band_top_percent": {"O 2p": 60, "Co 3d": 35, "Ba 5d": 3, "the rest": 2}, "shares_within_0.3_eV_of_the_conduction_band_bottom_percent": {"Co 3d": 65, "O 2p": 31, "Ba 5d": 2, "the rest": 2}, "shares_of_the_highest_filled_state_percent": {"O 2p": 63, "Co 3d": 32, "Ba 5d": 2, "the rest": 3}, "shares_of_the_lowest_empty_state_percent": {"Co 3d": 69, "O 2p": 26, "Ba 5d": 3, "the rest": 3}, "other_spins_edge_below_the_valence_band_top_eV": 0.05, "other_spins_edge_above_the_conduction_band_bottom_eV": 0.38, "top_and_bottom_have_opposite_spins": true}, "structure": {"cell": {"a": 9.828, "b": 5.663, "c": 11.868, "beta": 90.02}, "sites": [["Ba", "2a", 0, 0, 0], ["Ba", "4c", 0.1661, 0.4843, 0.7713], ["Ba", "4c", 0.1678, 0.4814, 0.4195], ["Co", "2b", 0, 0.9814, 0.5], ["Co", "4c", 0.0025, 0.9827, 0.2916], ["Co", "4c", 0.1672, 0.4839, 0.1388], ["O", "4c", 0.0712, 0.2004, 0.6009], ["O", "4c", 0.0707, 0.763, 0.6019], ["O", "4c", 0.0798, 0.2315, 0.1981], ["O", "4c", 0.08, 0.7446, 0.191], ["O", "4c", 0.1485, 0.981, 0.3967], ["O", "4c", 0.1643, 0.9862, 0.8011], ["O", "4c", 0.168, 0.4636, 0.9928]], "relaxed_in": "r²SCAN+U (U = 2.3 eV on Co)", "starting_structure": "a calculated one from the Materials Project"}, "ground_state": {"method": "r²SCAN+U", "program": "our DFT code", "energy_above_hull_meV_per_atom": 2, "magnetic_order": "ferrimagnetic", "kind_of_order_is_decided_in_this_method": false}, "notes_on_the_results": {"notes": ["The highest energy at which Ba 5p holds most of the states is −10.36 eV, and the next band begins 3.15 eV above that.", "The remaining notes are on the crystal's structure and ground state.", "The crystal's relaxation began in space group P-3m1 with 24 atoms in the primitive cell, and didn't keep that symmetry.", "The magnetic order is undecided, since the lowest states are too close to rank with confidence.", "The electrons with a U may settle in several states, and this is the lowest that a search found in this cell."]}, "run_times": {"this_property": ["Our DFT code, r²SCAN+U single point with density of states, 2 runs (24 atoms, 75 k-points, 720-point k-mesh for the density of states, spin-polarised): 5.2 to 5.6 min each on 16 vCPUs (AMD EPYC).", "Of these, the runs added for the analysis of the shells (methods run: r²SCAN+U) used 83 vCPU-minutes.", "Of these, the runs added for the analysis of the band edges (methods run: r²SCAN+U) used 90 vCPU-minutes.", "A calculation may also rest on runs that weren't added for it."]}}